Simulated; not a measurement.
{"formula": "Sc2Mg3In", "space_group": "Fmmm", "property": "magnetic moments under pressure", "method": {"name": "r²SCAN, from cells of slightly less and more volume with the shape and atoms relaxed, at 0 K", "program": "dft", "known_error": "In our tests of r²SCAN on three strongly magnetic metals, the net moment's fall with pressure was within 12% of the measured one in two of them, but three times too small in YFe₂, and in 29 crystals whose d ln m/d ln V was 1 or more, another meta-GGA found no magnetic order in half, and typically differed by a factor of two in the rest."}, "caution": "The crystal's structure or ground state is in some doubt; see the notes after the results.", "structure": {"cell": {"a": 6.458, "b": 9.914, "c": 17.114}, "sites": [["Sc", "8f", 0.25, 0.25, 0.25], ["Sc", "8g", 0.2477, 0, 0], ["Mg", "8i", 0, 0, 0.3328], ["Mg", "16m", 0, 0.2489, 0.0829], ["In", "8i", 0, 0, 0.1654]], "relaxed_in": "r²SCAN", "starting_structure": "a calculated one from the Alexandria database"}, "values": {"log_moment_slope_with_log_volume": -0.01, "hydrostatic_bulk_modulus_GPa": 53.8}, "ground_state": {"method": "r²SCAN", "program": "dft", "energy_above_hull_meV_per_atom": 58, "magnetic_order": "ferromagnetic", "kind_of_order_is_decided_in_this_method": false}, "notes_on_the_results": {"notes": ["With 2% less and more volume (steps of 0.02 in ln V), and the shape and atoms relaxed, in the same magnetic order, the pressure changes by +1.12 and −1.03 GPa, which is a bulk modulus of 53.8 GPa. Each 1% of volume changes a by 0.37%, b by 0.32% and c by 0.31%.", "The integral of the spin density's size, which is 0.15 μB per atom, changes by +0.02% when squeezed and by −0.03% when stretched, so d ln m/d ln V is −0.01. The net moment changes by +0.002 and −0.002 μB per formula unit.", "The remaining notes are on the crystal's structure and ground state.", "The magnetic order is undecided, since the lowest states are too close to rank with confidence. DFT often gives a metal weak moments that the real one lacks, so this one's may not be real."]}, "run_times": {"this_property": ["r²SCAN relaxation in a fixed cell, 6 runs (12 atoms, 300 k-points, spin-polarised): from 39 s (2 steps) to 53 s (3 steps) on 16 vCPUs (AMD EPYC), summing to 4.6 min."]}}